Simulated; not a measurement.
{"formula": "NiNb3Se6", "space_group": "P6_322", "property": "core-level shift in X-ray photoemission", "of": {"line": "Ni 2p", "reference": "NiAl, in space group 221"}, "method": {"name": "r²SCAN without spin–orbit coupling, with a core electron lifted to the Fermi level on one atom in a supercell of 60 atoms, and the valence electrons relaxed (ΔSCF). Our own script subtracts the reference crystal's result", "program": "VASP 6.6.1", "known_error": "Our only tests on magnets were ten lines of Fe, Co, Ni, NiO, Co₃Sn₂S₂, CuBi₂O₄ and VN (to which r²SCAN gives moments), of which divalent Cu's lay 1.5 eV below the measured one, and the others from 0.7 below to 0.4 above, while in ionic oxides without moments most lines were about 1 eV too high."}, "notes": ["A positive shift is a higher binding energy than the reference's. The initial-state part is from the level's depth in the ground state, and the screening part is positive where the hole is screened less well than in the reference. Satellites, vibrations and surfaces are left out.", "The level's depth is from the crystal's own cell, and the screening part from two runs of the supercell with the same settings, with the hole and without. There the hole's atom is a species of its own, and the others may have softer PAW files.", "The reference was calculated at its measured structure.", "The remaining notes are on the crystal's structure and ground state.", "Without a U, r²SCAN can turn an insulating sulfide or selenide with moments into a metal, as r²SCAN did GaV₄S₈ in our tests, though most such metals had no gap in HSE06 either.", "r²SCAN can give a metal moments that are too large, or that the real one lacks, and can choose the wrong order."], "caution": "Some of these results are doubtful; see the notes after them.", "values": {"binding_energy_shift_eV": null, "counted_from": "the Fermi level", "reference_counted_from": "the Fermi level"}, "structure": {"cell": {"a": 6.048, "c": 12.575}, "sites": [["Ni", "2c", "1/3", "2/3", 0.25], ["Nb", "2a", 0, 0, 0], ["Nb", "4f", "1/3", "2/3", 0.5007], ["Se", "12i", 0.0023, 0.3332, 0.8682]], "relaxed_in": "r²SCAN", "starting_structure": "a calculated one from the Materials Project"}, "ground_state": {"method": "r²SCAN", "program": "our DFT code", "energy_above_hull_meV_per_atom": 6, "magnetic_order": "antiferromagnetic"}, "notes_on_the_results": {"notes": ["Without any hole, VASP's electrons ended with other moments or a much narrower gap, and so not in the crystal's own state. These numbers are that other state's, and aren't counted as this crystal's values.", "These are the figures that aren't counted. Ni: 852.33 eV, which is 0.47 lower than in NiAl: +0.30 from the level's depth in the ground state, and −0.77 from the screening of the hole.", "The spins were started in the crystal's antiferromagnetic order. The reference, NiAl, is calculated with no moments allowed, so any shift includes what the moments themselves do. The calculated moment on Ni, if it is real, would split the line into a multiplet. That is left out, since the level is averaged over both spins, so a spectrum's tallest peak may lie elsewhere."]}, "run_times": {"this_property": ["VASP, r²SCAN ground state with its core levels, 2 runs: 33 s (2 atoms, 8,788 k-points) and 14 min (20 atoms, 256 k-points, spin-polarised) on 16 vCPUs.", "VASP, r²SCAN ΔSCF core-level binding energy from a ground state and a core-hole run, 2 runs: 3.7 min (32 atoms, 4×4×4 k-mesh) and 40 min (60 atoms, 3×3×3 k-mesh, spin-polarised) on 16 vCPUs (AMD EPYC).", "Together these used 16 vCPU-hours.", "Its runs, timed or not, include those on its reference."]}}